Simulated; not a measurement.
{"formula": "C13H11ClN2OPt", "space_group": "P-1", "property": "band gap", "method": {"name": "HSE06, without phonons or spin–orbit coupling, but for the values that name the coupling", "program": "dft", "known_error": ""}, "notes": ["The change that spin–orbit coupling makes to the gap is from HSE06 made self-consistent with it.", "Coordinates of k are in the reciprocal axes of the conventional cell."], "values": {"band_gap_eV": 1.66, "gap_type": "direct", "valence_top_at": "zone-boundary point k = (0, 0.5, 0)", "conduction_bottom_at": "zone-boundary point k = (0, 0.5, 0)", "least_direct_gap_eV": 1.66, "band_gap_with_spin_orbit_eV": 1.65, "least_direct_gap_with_spin_orbit_eV": 1.65}, "structure": {"cell": {"a": 7.055, "b": 8.403, "c": 10.127, "alpha": 83.53, "beta": 73.94, "gamma": 85.35}, "sites": [["N", "2i", 0.1209, 0.3828, 0.1777], ["N", "2i", 0.2819, 0.5376, 0.944], ["H", "2i", 0.0138, 0.3812, 0.3883], ["H", "2i", 0.0191, 0.0572, 0.7847], ["H", "2i", 0.0891, 0.8997, 0.5784], ["H", "2i", 0.1385, 0.0793, -0.0169], ["H", "2i", 0.2845, 0.3375, 0.8365], ["H", "2i", 0.274, 0.3718, 0.5502], ["H", "2i", 0.2865, 0.1626, 0.5919], ["H", "2i", 0.3672, 0.0009, 0.4043], ["H", "2i", 0.431, 0.5226, 0.6648], ["H", "2i", 0.488, 0.2759, 0.5897], ["H", "2i", 0.5129, 0.0327, 0.8439], ["Pt", "2i", 0.2179, 0.6051, 0.1288], ["C", "2i", 0.0152, 0.0677, 0.2041], ["C", "2i", 0.0353, 0.3107, 0.3016], ["C", "2i", 0.0209, 0.8468, 0.6816], ["C", "2i", 0.1039, 0.1428, 0.0746], ["C", "2i", 0.1546, 0.3005, 0.0627], ["C", "2i", 0.2459, 0.3902, 0.934], ["C", "2i", 0.3734, 0.6549, 0.843], ["C", "2i", 0.3728, 0.264, 0.5384], ["C", "2i", 0.3956, 0.7985, 0.8976], ["C", "2i", 0.4447, 0.6356, 0.7026], ["C", "2i", 0.4428, 0.0979, 0.3347], ["C", "2i", 0.4606, 0.2413, 0.3884], ["C", "2i", 0.4877, 0.9236, 0.8044], ["O", "2i", 0.3347, 0.8124, 0.0323], ["Cl", "2i", 0.1661, 0.6861, 0.3466]], "relaxed_in": "r²SCAN+rVV10", "starting_structure": "a measured one from the Crystallography Open Database"}, "ground_state": {"method": "r²SCAN+rVV10", "program": "dft", "energy_above_hull_meV_per_atom": 228, "band_gap_eV": 1.06, "band_gap_with_spin_orbit_eV": 1.05, "magnetic_order": "none"}, "run_times": {"this_property": ["HSE06 single point with band energies (58 atoms, 24 k-points, bands at 4 k-points): 54 s on 32 vCPUs (Intel Xeon).", "HSE06 single point with band energies (58 atoms, 8 k-points, bands at 1 k-point): 36 s on 16 vCPUs (Intel Xeon).", "HSE06+SOC single point with band energies (58 atoms, 8 k-points, bands at 1 k-point): 2.8 min on 32 vCPUs (Intel Xeon).", "Together these used 2.1 vCPU-hours."]}}